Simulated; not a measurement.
{"formula": "Sr3Mg2Ag4", "space_group": "C2/m", "property": "Bader charges", "method": {"name": "r²SCAN, with Bader's analysis of the density", "program": "our DFT code", "known_error": "In our tests on over 100 crystals, our DFT code's and VASP's mean charges of an element differed by 0.01 e in the median, and by about 0.3 e at most, in perchlorates, where our DFT code's match a calculation with all the electrons."}, "notes": ["Sites are numbered by element in the order of the structure's list, and are given only where an element's atoms differ by 0.05 e or more.", "A Bader charge is not an oxidation state: in a salt it's usually smaller, and in an alloy it also counts how the atoms share the space.", "Our own script averages the atoms' charges, and gives any maximum of the density on a bond between two like atoms of a non-metal or metalloid to those atoms.", "Electrons between the atoms, as in an electride, count as an atom's unless the density has a maximum there."], "values": {"mean_charges_e": {"Sr": 1.33, "Mg": 1.11, "Ag": -1.55}, "charges_of_unlike_sites_e": {"Sr1": 1.37, "Sr2": 1.31, "Ag1": -1.83, "Ag2": -1.27}, "mean_basin_volumes_Å3": {"Sr": 22.0, "Mg": 12.9, "Ag": 39.7}}, "structure": {"cell": {"a": 12.285, "b": 4.697, "c": 9.382, "beta": 112.35}, "sites": [["Sr", "2a", 0, 0, 0], ["Sr", "4i", 0.3724, 0, 0.2991], ["Mg", "4i", 0.3217, 0, 0.6505], ["Ag", "4i", 0.0842, 0, 0.424], ["Ag", "4i", 0.2759, 0, 0.9298]], "relaxed_in": "r²SCAN", "starting_structure": "a calculated one from the Alexandria database"}, "ground_state": {"method": "r²SCAN", "program": "our DFT code", "energy_above_hull_meV_per_atom": 27, "magnetic_order": "none"}, "notes_on_the_results": {"notes": ["The remaining notes are on the crystal's structure and ground state.", "Another structure of this formula, one from Alexandria in space group C2/m too but with its atoms arranged differently, lies 12 meV per atom below the crystal."]}, "run_times": {"this_property": ["Our DFT code, r²SCAN single point with Bader charges (9 atoms, 432 k-points): 28 s on 16 vCPUs (Intel Xeon)."]}}